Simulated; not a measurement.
{"formula": "CaAgZnAl", "space_group": "F-43m", "property": "optical response and colour of a metal", "method": {"name": "r²SCAN", "program": "dft", "known_error": "In our tests on 21 metals, its reflectance near 633 nm missed the measured one by 4 percentage points in the median, but by 19 to 28 in copper, TiN and AuAl₂, and in an earlier test by 38 in VN."}, "notes": ["The spectrum is that of independent particles, without local fields or spin–orbit coupling. The free electrons' damping isn't calculated, but taken as 0.1 eV. The transitions between bands are smeared by 0.1 eV, and their lifetimes, which would smooth peaks and dips, are left out.", "A reflectance is a flat surface's at normal incidence, and the colour is that of its mirror reflection in daylight. They and ε are means over polarisations. The film is free-standing and has that mean ε, and the sunlight is AM1.5G. The sphere is far smaller than the wavelength, and a value for a range is a mean over photon energy. The dip is the lowest clear local minimum from 390 to 750 nm, and its place is only rough.", "r²SCAN puts the filled d bands of Ag too high, so any transitions from them begin too low, in a true metal by some tenths of an eV.", "The lowest plasmon is taken as the first energy at which ε₁ rises through zero with an ε₂ under 2, or under 5 if that zero is sharp. The strongest peak of energy loss can lie far higher. Over 8 eV ε₁ often grazes zero, so the plasmon can be many eV wide, and another zero could have counted. Its energy hasn't been tested against measurement."], "structure": {"cell": {"a": 6.742}, "sites": [["Ca", "4a", 0, 0, 0], ["Ag", "4c", 0.25, 0.25, 0.25], ["Zn", "4d", 0.75, 0.75, 0.75], ["Al", "4b", 0.5, 0.5, 0.5]], "relaxed_in": "r²SCAN", "starting_structure": "a calculated one from the Alexandria database"}, "values": {"unscreened_plasma_energy_of_free_electrons_eV": 5.73, "lowest_plasmon_eV": 12.72, "interband_onset_eV": null, "reflectance_percent": {"450 nm": 65, "550 nm": 75, "633 nm": 80, "650 nm": 80}, "permittivity_at_633_nm": {"ε1": -25, "ε2": 19}, "dip_in_reflectance": {"wavelength_nm": 390, "reflectance_percent": 57}, "interband_ε2": {"0.5 eV": 20, "0.75 eV": 13, "1 eV": 19, "1.25 eV": 41, "1.5 eV": 43, "2 eV": 16, "3 eV": 8.3, "5 eV": 5.3}, "plasmonic_quality_−ε1/ε2_at_633_nm": 1.3, "colour_CIELAB": {"L*": 89, "a*": 1, "b*": 9, "C*": 9}, "sunlight_absorbed_by_an_opaque_piece_percent": 30, "daylight_through_a_10_nm_film_percent": 27, "absorption_of_a_small_sphere_in_water_um2_per_um3": {"400 to 700 nm": 18, "700 to 1350 nm": 3.5}, "mean_interband_ε2_from_800_to_2500_nm": 27}, "ground_state": {"method": "r²SCAN", "program": "dft", "energy_above_hull_meV_per_atom": 111, "magnetic_order": "none"}, "notes_on_the_results": {"notes": ["The mean ε₁ first rises through zero at 0.96 eV, but with an ε₂ of 19 that is too damped to count as a plasmon. The lowest zero that is sharp, or has little loss, is the plasmon at 12.72 eV.", "Up to 8 eV, the mean ε₂ of the transitions between bands has local peaks of 45 at 1.6 eV and 7.4 at 4.2 eV. It is already over 1 at 0.3 eV, the lowest energy that is looked at, so no onset is given. A clear window, in which it stays under 1 just above the plasmon, is looked for only where the plasmon lies under 5 eV.", "Between 0.5 and 5 eV, a small sphere of it in water absorbs with its most prominent peak at 3.72 eV, where its cross-section for each volume is 77 μm² per μm³ and ε is −3.5 + 5.2i. The sphere's plasmon needs ε₁ near −3.5 and a small ε₂."]}, "run_times": {"this_property": ["r²SCAN single point with independent-particle optics (4 atoms, 9×9×9 k-mesh, 51 bands, k·p interpolation between the k-points): 14 s on 4 vCPUs (AMD EPYC)."]}}